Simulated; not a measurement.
{"formula": "ZnMnGe2O6", "space_group": "P2_1/c", "property": "relaxed structure and formation energy", "method": {"name": "r²SCAN+U (U = 1.7 eV on Mn)", "program": "dft", "known_error": "On oxides and halides with a U in our tests, it missed measured formation enthalpies by 0.03 eV per atom and volumes by 1% on average. Its competing phases and elements may have used any of our builds. Put on one zero, their energies agreed within 0.13 meV per atom in nine of ten, but about one magnetic run in fifty ended in another state."}, "notes": ["The hull is built from a list of measured and predicted phases of these elements, in the same method. Most of those were relaxed by a learned potential and then loosely by DFT, which in a few left the potential's cell as it was.", "The energies of the metals with a U, and of O₂, F₂ and Cl₂, each have a shift that is fitted to measured formation enthalpies.", "A label such as Ge1 counts that element's sites, in the structure's order.", "The formation energy is relative to hcp Zn, Mn's fitted energy, diamond Ge and O₂'s fitted energy.", "The relaxed crystal is itself among the listed phases, one from the Materials Project.", "In our tests on oxides of divalent Mn or Ni, the gap in r²SCAN with a U was mostly too narrow, by up to 1.8 eV.", "r²SCAN+U can choose the wrong magnetic order, or give one to a crystal that really has none."], "caution": "Some of these results are doubtful; see the notes after them.", "structure": {"cell": {"a": 9.685, "b": 9.398, "c": 5.49, "beta": 102.55}, "sites": [["Zn", "4e", 0.2474, -0.0061, 0.4672], ["Mn", "4e", 0.2464, 0.6502, 0.472], ["Ge", "4e", 0.0594, 0.166, 0.8067], ["Ge", "4e", 0.4498, 0.1612, 0.2588], ["O", "4e", 0.1091, 0.187, 0.1381], ["O", "4e", 0.1261, 0.6625, 0.7622], ["O", "4e", 0.1436, 0.0163, 0.7284], ["O", "4e", 0.3662, 0.6653, 0.1861], ["O", "4e", 0.3724, 0.5057, 0.7268], ["O", "4e", 0.3787, 0.2228, 0.5112]], "relaxed_in": "r²SCAN+U (U = 1.7 eV on Mn)", "before_relaxation": {"source": "a calculated one from the Materials Project", "space_group": "P2_1/c", "cell": {"a": 9.878, "b": 9.489, "c": 5.526, "beta": 102.31}, "sites": [["Zn", "4e", 0.2457, 0.0016, 0.4552], ["Mn", "4e", 0.2444, 0.6503, 0.4632], ["Ge", "4e", 0.0575, 0.1649, 0.8102], ["Ge", "4e", 0.4552, 0.1597, 0.2497], ["O", "4e", 0.1061, 0.1848, 0.1445], ["O", "4e", 0.1259, 0.6598, 0.7534], ["O", "4e", 0.1437, 0.0196, 0.7239], ["O", "4e", 0.3626, 0.6614, 0.1813], ["O", "4e", 0.3713, 0.5038, 0.7142], ["O", "4e", 0.3858, 0.2236, 0.5022]]}}, "values": {"formation_energy_eV_per_atom": -1.907, "energy_above_hull_meV_per_atom": 22, "band_gap_eV": 1.73, "gap_is_direct": false, "least_direct_gap_eV": 1.77, "density_g_per_cm3": 4.92, "volume_Å3_per_atom": 12.19, "magnetic_order": "antiferromagnetic", "kind_of_order_is_decided_in_this_method": true, "net_moment_μB_per_formula_unit": 0.0, "dimensions_of_bonding": 3, "is_polar": false, "nearest_neighbours_Å": {"Ge–O": 1.73, "Zn–O": 1.93, "Mn–O": 2.13}, "neighbours": {"Zn": "6 O (4 at 1.93 to 2.10 and 2 at 2.48 to 2.70 Å)", "Mn": "6 O at 2.13 to 2.28 Å [MnO₆ octahedron, angles 80 to 104°]", "Ge1 and Ge2": "4 O at 1.73 to 1.79 Å [GeO₄ tetrahedron, angles 98 to 117°]", "O1 and O6": "2 Ge at 1.76 to 1.79 Å (125 to 131° apart) and 1 Zn at 2.48 to 2.70 Å", "O2 and O4": "1 Ge at 1.74 to 1.75 Å, 1 Zn at 2.06 to 2.10 Å and 2 Mn at 2.15 to 2.28 Å", "O3 and O5": "1 Ge at 1.73 Å, 1 Zn at 1.93 to 1.98 Å and 1 Mn at 2.13 to 2.16 Å"}, "shortest_distances_of_other_pairs_Å": {"Zn–Ge": 2.93, "Zn–Mn": 3.04, "Ge–Ge": 3.17, "Mn–Mn": 3.32, "Mn–Ge": 3.44}, "lowest_mixture_of_other_formulas": [{"formula": "MnGeO3", "space_group": "R-3", "share_of_atoms": 0.5, "formation_energy_eV_per_atom": -1.996, "structure_is_from": "the Materials Project"}, {"formula": "Zn2GeO4", "space_group": "P4_122", "share_of_atoms": 0.35, "formation_energy_eV_per_atom": -1.838, "structure_is_from": "Alexandria"}, {"formula": "GeO2", "space_group": "P4_2/mnm", "share_of_atoms": 0.15, "formation_energy_eV_per_atom": -1.917, "structure_is_from": "the Materials Project"}], "energy_above_that_mixture_meV_per_atom": 22}, "notes_on_the_results": {"notes": ["DFT reaches this structure both by itself and after a learned potential has taken the relaxation's first steps. No distortion of lower symmetry was looked for, except any that an order of spins or orbitals brings, so the crystal may be unstable against one.", "Through its 6 O, Zn shares edges with 3 Mn and 1 Ge, and corners with 6 Ge. Through its 6 O, Mn shares edges with 3 Zn and 2 Mn, and corners with 6 Ge. Through its 4 O, Ge1 shares corners with 4 Zn, 3 Mn and 2 Ge (Ge–O–Ge 125°). Through its 4 O, Ge2 shares an edge with 1 Zn, and corners with 2 Zn, 3 Mn and 2 Ge (Ge–O–Ge 131°).", "The Zn₂GeO₄ in the mixture lies 8 meV per atom below a measured form, which is in space group R-3 (COD 9014631).", "Another structure of this formula, one from the Materials Project in space group C2/c, lies 1 meV per atom below the crystal, which counts as a tie, and has nearly the same volume.", "Occupations of the d shells' natural orbitals, out of 1 for each spin, with U = 1.7 eV on Mn: Mn, majority 1.00 × 3, 0.99 × 2 and minority 0.09, 0.08, 0.03, 0.02 × 2.", "The band gap is indirect, from a point near k = (0.29, 0, −0.29) to Γ. The least direct gap lies at Γ. Here k is in the reciprocal axes of the conventional cell."]}, "run_times": {"relaxation_and_ground_state": ["The learned potential PET-OMat, first guess at the structure, which DFT may not use (40 atoms): 13 s on 4 vCPUs (Intel Xeon).", "r²SCAN+U single point, 20 runs (spin-polarised): from 7 s (40 atoms, 16 k-points, light settings) to 80 s (40 atoms, 84 k-points) on 16 vCPUs, summing to 8.0 min.", "r²SCAN+U relaxation, 2 runs (40 atoms, spin-polarised): 32 s (16 k-points, 6 steps) and 35 s (20 k-points, 7 steps) on 16 vCPUs (AMD EPYC).", "r²SCAN+U single point with band energies, 2 runs (40 atoms, 84 k-points, spin-polarised): 80 s (bands at 15 k-points) and 2.1 min (bands at 59 k-points) on 16 vCPUs.", "Together these used 3.4 vCPU-hours."]}}